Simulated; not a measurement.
{"formula": "Sr2ZnSi2O7", "space_group": "P-42_1m", "property": "self-trapping of a carrier as a small polaron", "of": {"carrier": "electron"}, "method": {"name": "r²SCAN supercell at one k-point, searched from several distortions in PBEsol, with the carrier's self-interaction avoided by taking its energy from an orbital of the distorted, neutral cell and its forces from a run with a twentieth of it", "program": "VASP 6.6.1, with our DFT code for the permittivities", "known_error": "In 34 cases in oxides and halides, of which only three were free holes, it agreed with measurement on whether a carrier traps itself."}, "notes": ["A starting distortion around a single atom was calculated for Sr, and for no other element.", "Only a few of the crystal's bonds and sites were distorted, so a trap elsewhere isn't ruled out.", "The remaining notes are on the crystal's structure and ground state.", "The gap in r²SCAN is typically 20 to 30% too narrow, by our tests."], "structure": {"cell": {"a": 8.002, "c": 5.169}, "sites": [["Sr", "4e", 0.1655, 0.6655, 0.4931], ["Zn", "2a", 0, 0, 0], ["Si", "4e", 0.3613, 0.8613, 0.0529], ["O", "2c", 0, 0.5, 0.8393], ["O", "4e", 0.3603, 0.8603, 0.7432], ["O", "8f", 0.0799, 0.1903, 0.8012]], "relaxed_in": "r²SCAN", "starting_structure": "a calculated one from the Materials Project"}, "values": {"trapping_energy_eV": 0.0}, "ground_state": {"method": "r²SCAN", "program": "our DFT code", "energy_above_hull_meV_per_atom": 0, "magnetic_order": "none"}, "notes_on_the_results": {"notes": ["The supercell has 48 atoms, and its images lie 9.5 Å apart. In that cell, at one mean-value k-point, away from Γ, VASP relaxed two starting distortions with PBEsol, in which none bound the electron, and then the likeliest of them with r²SCAN. In r²SCAN, at that k-point, the undistorted cell's lowest empty orbital is 61% on O, 17% on Sr, 16% on Zn and 6% on Si, counting only what lies within spheres about the atoms, which would miss much of it if it is s-like.", "No self-trapped electron was found. From the likeliest starting structure it spread too far to count as localised in both functionals, even when the forces that it exerts on the atoms were artificially increased. So the trapping energy is given as 0. A large polaron, wider than the cell, isn't ruled out."]}, "run_times": {"this_property": ["Our DFT code, r²SCAN single point (24 atoms, 24 k-points): 7 s on 4 vCPUs (AMD EPYC 9R45).", "Our DFT code, r²SCAN DFPT Γ-point phonons, permittivity and Born charges with their ground state (24 atoms, 24 k-points, further k-points of its own for the field's response): 2.5 min on 4 vCPUs (Intel Xeon 6975P-C).", "pydefect, finite-size charge corrections: 2 s on 4 vCPUs (AMD EPYC)."]}}